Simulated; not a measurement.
{"formula": "EuNbO4", "space_group": "C2/c", "property": "relaxed structure and formation energy", "method": {"name": "r²SCAN", "program": "dft", "known_error": "On oxides and halides in our tests, it missed measured formation enthalpies by 0.07 eV per atom and volumes by 1% on average. Its competing phases and elements may have used one too. Put on one zero, their energies agreed within 0.13 meV per atom in nine of ten, but about one magnetic run in fifty ended in another state."}, "notes": ["A learned potential took the relaxation's first steps, and DFT finished it. No distortion of lower symmetry was looked for, except any that an order of spins or orbitals brings, so the crystal may be unstable against one.", "The hull is built from a list of measured and predicted phases of these elements, in the same method. Most of those were relaxed by a learned potential and then loosely by DFT, which in a few left the potential's cell as it was.", "In our tests the cohesive energies of 22 transition metals missed by 0.4 eV per atom on average, and a compound carries its elements' errors in proportion.", "A label such as O1 counts that element's sites, in the structure's order.", "The formation energy is relative to distorted bcc Eu (antiferromagnetic in r²SCAN), bcc Nb and O₂ molecules.", "r²SCAN puts Eu's filled 4f levels too high, which narrows the gap of a compound of divalent Eu or closes it, and its volume can be 5% too small. It also binds trivalent Eu too weakly, by about 0.6 eV for each Eu atom beyond its usual error, in our test against measurement.", "Beside the open 4f shell of trivalent Ce, Eu or Yb, the gap in r²SCAN usually opens at the 4f levels, and was 4 to 8 times too narrow in our tests on five oxides.", "r²SCAN can choose the wrong magnetic order, or give one to a crystal that really has none."], "caution": "Some of these results are doubtful; see the notes after them.", "values": {"formation_energy_eV_per_atom": -3.158, "energy_above_hull_meV_per_atom": 0, "cohesive_energy_eV_per_atom": 6.49, "band_gap_eV": 0.58, "gap_is_direct": false, "least_direct_gap_eV": 0.64, "density_g_per_cm3": 6.69, "volume_Å3_per_atom": 12.78, "magnetic_order": "ferromagnetic", "kind_of_order_is_decided_in_this_method": false, "net_moment_μB_per_formula_unit": 6.0, "dimensions_of_bonding": 3, "is_polar": false, "nearest_neighbours_Å": {"Nb–O": 1.85, "Eu–O": 2.37}, "neighbours": {"Eu": "8 O at 2.37 to 2.44 Å", "Nb": "6 O (2 at 1.85, 2 at 1.92 and 2 at 2.47 Å) [2 more O at 3.07 Å]", "O1": "1 Nb at 1.85 Å and 2 Eu at 2.37 and 2.42 Å", "O2": "2 Nb at 1.92 and 2.47 Å and 2 Eu at 2.39 and 2.44 Å"}, "shortest_distances_of_other_pairs_Å": {"Nb–Nb": 3.5, "Eu–Nb": 3.59, "Eu–Eu": 3.82}, "lowest_mixture_of_other_formulas": [{"formula": "Eu3NbO7", "space_group": "Cmcm", "share_of_atoms": 0.611, "formation_energy_eV_per_atom": -3.18, "structure_is_from": "the Materials Project"}, {"formula": "Nb2O5", "space_group": "C2/c", "share_of_atoms": 0.389, "formation_energy_eV_per_atom": -2.889, "structure_is_from": "the Materials Project"}], "energy_above_that_mixture_meV_per_atom": -91}, "measured": ["The measured optical gap is 4.73 eV, from a fit that allows for excitons, at an unstated temperature, by diffuse reflectance, on a powder, taken here to be of the form with space group C2/c (Garg et al., arXiv:2401.13477, 2024).", "Measured: band gap 4.73 eV (monoclinic fergusonite, powder, UV-vis diffuse reflectance)."], "structure": {"cell": {"a": 7.168, "b": 11.105, "c": 5.141, "beta": 131.48}, "sites": [["Eu", "4e", 0, 0.1283, 0.25], ["Nb", "4e", 0, 0.6069, 0.25], ["O", "8f", 0.1573, 0.2899, 0.6644], ["O", "8f", 0.2417, 0.4686, 0.1954]], "relaxed_in": "r²SCAN", "before_relaxation": {"source": "a calculated one from the Materials Project", "space_group": "C2/c", "cell": {"a": 7.193, "b": 11.127, "c": 5.166, "beta": 131.3}, "sites": [["Eu", "4e", 0, 0.1285, 0.25], ["Nb", "4e", 0, 0.6061, 0.25], ["O", "8f", 0.1586, 0.2887, 0.6655], ["O", "8f", 0.2417, 0.4696, 0.1996]]}}, "notes_on_the_results": {"notes": ["The lowest orders that were compared lie within 1 meV per magnetic atom of each other, so in this method the crystal would order only below about 10 K, if at all, unless other pairs of spins couple more strongly.", "Through its 8 O, Eu shares edges with 4 Eu and 4 Nb, and corners with 4 Nb. Through its 6 O, Nb shares edges with 4 Eu and 2 Nb, and corners with 4 Eu.", "Another structure of this formula, one built by analogy with a form of NdNbO₄, in space group I4_1/a, lies 3 meV per atom above the crystal, which counts as a tie, and has nearly the same volume.", "The relaxed crystal is itself among the listed phases, one from the Materials Project, and the Materials Project or the COD lists a sample in its space group.", "Its Eu has a moment of about 6 μB, which marks it as trivalent, or nearly so. The real trivalent ion has no moment in its ground state, since its orbital moment, which is left out here, cancels its spin. r²SCAN also puts its one empty majority-spin 4f level at or just above the Fermi level, which closes any real gap or makes it far too narrow.", "The magnetic order is undecided, since the lowest states are too close to rank with confidence.", "The gap depends on the order: in r²SCAN and on the same k-points, another state, with opposed spins and no net moment, has a gap that is 0.21 eV wider.", "The band gap is indirect, from Γ to the zone-boundary point k = (0, 1, 0). Both edges of the gap belong to the majority spin. The least direct gap within one spin lies at the zone-boundary point k = (0, 1, 0). Here k is in the reciprocal axes of the conventional cell."]}, "run_times": {"relaxation_and_ground_state": ["r²SCAN single point, 3 runs (12 atoms, spin-polarised): from 9 s (60 k-points) to 25 s (128 k-points, light settings) on 4 vCPUs (AMD EPYC), summing to 48 s.", "r²SCAN single point, 10 runs (spin-polarised): from 11 s to 22 s (both of those: 24 atoms, 64 k-points, light settings) on 16 vCPUs, summing to 2.4 min.", "r²SCAN relaxation (12 atoms, 128 k-points, spin-polarised, 7 steps): 12 s on 16 vCPUs (AMD EPYC).", "r²SCAN single point with band energies, 2 runs (12 atoms, 256 k-points, spin-polarised): 13 s (bands at 12 k-points) and 22 s (bands at 223 k-points) on 16 vCPUs (AMD EPYC).", "Together these used 54 vCPU-minutes."]}}